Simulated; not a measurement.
{"formula": "NaSc(CN2)2", "space_group": "Pbcn", "property": "relaxed structure and formation energy", "method": {"name": "r²SCAN", "program": "dft", "known_error": "On compounds other than oxides and halides in our tests, it missed measured formation enthalpies by 0.06 eV per atom and volumes by 1.6% on average. Its competing phases and elements may have used any of our builds. Put on one zero, their energies agreed within 0.13 meV per atom in nine of ten, but about one magnetic run in fifty ended in another state."}, "notes": ["A learned potential took the relaxation's first steps, and DFT finished it. No distortion of lower symmetry was looked for, except any that an order of spins or orbitals brings, so the crystal may be unstable against one.", "The hull is built from a list of measured and predicted phases of these elements, in the same method. Most of those were relaxed by a learned potential and then loosely by DFT, which in a few left the potential's cell as it was.", "In our tests the cohesive energies of 22 transition metals missed by 0.4 eV per atom on average, and a compound carries its elements' errors in proportion.", "A label such as N1 counts that element's sites, in the structure's order.", "The formation energy is relative to bcc Na, hcp Sc (ferromagnetic in r²SCAN, unlike the real metal; the moments lower that metal by about 40 meV per Sc atom), graphite and N₂ molecules.", "Our list of phases has no other structure of this formula, so none was compared.", "The gap in r²SCAN is typically 20 to 30% too narrow, by our tests."], "values": {"formation_energy_eV_per_atom": -0.842, "energy_above_hull_meV_per_atom": 0, "cohesive_energy_eV_per_atom": 5.78, "band_gap_eV": 3.45, "gap_is_direct": false, "least_direct_gap_eV": 3.53, "density_g_per_cm3": 2.42, "volume_Å3_per_atom": 12.68, "magnetic_order": "none", "dimensions_of_bonding": 3, "is_polar": false, "nearest_neighbours_Å": {"C–N": 1.21, "Sc–N": 2.18, "Na–N": 2.48}, "neighbours": {"Na": "6 N (2 at 2.48, 2 at 2.52 and 2 at 2.55 Å) [NaN₆ octahedron, angles 75 to 104°]", "Sc": "6 N (2 at 2.18, 2 at 2.20 and 2 at 2.23 Å) [ScN₆ octahedron, angles 79 to 95°]", "C": "2 N at 1.21 and 1.24 Å (180° apart)", "N1": "1 C at 1.24 Å, 2 Sc at 2.20 and 2.23 Å and 1 Na at 2.55 Å", "N2": "1 C at 1.21 Å, 1 Sc at 2.18 Å (C–N–Sc 138°) and 2 Na at 2.48 and 2.52 Å"}, "shortest_distances_of_other_pairs_Å": {"Na–Na": 3.42, "Sc–Sc": 3.43, "Na–Sc": 3.48}, "lowest_mixture_of_other_formulas": [{"formula": "Sc2(CN2)3", "space_group": "R-3c", "share_of_atoms": 0.688, "formation_energy_eV_per_atom": -0.865, "structure_is_from": "the Materials Project"}, {"formula": "Na2CN2", "space_group": "C2/m", "share_of_atoms": 0.312, "formation_energy_eV_per_atom": -0.58, "structure_is_from": "the Materials Project"}], "energy_above_that_mixture_meV_per_atom": -67}, "structure": {"cell": {"a": 9.663, "b": 7.094, "c": 5.919}, "sites": [["Na", "4c", 0, 0.1203, 0.25], ["Sc", "4c", 0, 0.6223, 0.25], ["C", "8d", 0.2446, 0.3716, 0.0903], ["N", "8d", 0.1194, 0.4016, 0.0657], ["N", "8d", 0.1328, 0.1566, 0.614]], "relaxed_in": "r²SCAN", "before_relaxation": {"source": "a calculated one from the Open Quantum Materials Database", "space_group": "Pbcn", "cell": {"a": 9.732, "b": 6.997, "c": 5.874}, "sites": [["Na", "4c", 0, 0.1206, 0.25], ["Sc", "4c", 0, 0.6247, 0.25], ["C", "8d", 0.244, 0.3721, 0.0897], ["N", "8d", 0.1186, 0.3998, 0.0665], ["N", "8d", 0.1329, 0.1538, 0.6119]]}}, "notes_on_the_results": {"notes": ["Through its 6 N, Na shares edges with 2 Na and 4 Sc. Through its 6 N, Sc shares edges with 4 Na and 2 Sc. That count leaves out C.", "The relaxed crystal is itself among the listed phases, one from OQMD.", "No moments survive from a start with parallel spins.", "The band gap is indirect, from Γ to a point near k = (0.33, 0, 0). At their nearest, the two edges' k-points lie 0.22 Å⁻¹ apart. The least direct gap lies at a point near k = (0.22, 0, 0). Here k is in the reciprocal axes of the conventional cell."]}, "run_times": {"relaxation_and_ground_state": ["The learned potential PET-MAD, first guess at the structure, which DFT may not use (32 atoms): 11 s on 4 vCPUs (AMD EPYC).", "r²SCAN single point (32 atoms, 24 k-points, spin-polarised): 19 s on 4 vCPUs (Intel Xeon).", "r²SCAN single point (32 atoms, 96 k-points): 14 s on 16 vCPUs (Intel Xeon).", "r²SCAN relaxation (32 atoms, 24 k-points, 5 steps): 12 s on 16 vCPUs (Intel Xeon).", "r²SCAN single point with band energies, 2 runs (32 atoms, 24 k-points): 14 s (bands at 32 k-points) and 22 s (bands at 58 k-points) on 16 vCPUs (Intel Xeon).", "r²SCAN single point with band energies (32 atoms, 24 k-points, bands at 7 k-points): 21 s on 4 vCPUs (Intel Xeon).", "Together these used 20 vCPU-minutes."]}}